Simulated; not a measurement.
{"formula": "Yb", "space_group": "Fm-3m", "property": "the elastic constants, and the bulk, shear and Young's moduli, in HSE06", "method": {"name": "small strains in HSE06, starting from the crystal as relaxed in HSE06", "program": "dft", "run_in": "HSE06", "as_run": ["The DFT code strained the relaxed crystal in HSE06. Its stresses are corrected for a coarse k-mesh by runs of r²SCAN. r²SCAN has next to no gap there, so that correction is rough."], "in_general": "The crystal is relaxed in HSE06, with D3 dispersion if its ground state is in HSE06+D3 or has layers, chains or molecules, and strained slightly along each independent direction, in its magnetic order. Each cell's atoms are relaxed on a coarse k-mesh, and r²SCAN's change of stress on a fine one corrects for that, except in magnetic, correlated or nearly gapless insulators. The moduli are Hill's means at 0 K. The DFT code relaxes the crystal and each strained cell's atoms, and gives the stresses. Our own scripts combine them and fit the constants."}, "caution": "Some of these results are doubtful; see the notes after them.", "values": {"bulk_modulus_in_HSE06_in_GPa": 12, "shear_modulus_in_HSE06_in_GPa": 6, "Young's_modulus_in_HSE06_in_GPa": 17}, "structure": {"cell": {"a": 5.601}, "sites": [["Yb", "4a", 0, 0, 0]], "relaxed_in": "HSE06", "starting_structure": "a measured one from the Crystallography Open Database"}, "notes_on_the_results": {"notes": ["The DFT code strained the relaxed crystal in HSE06. Its stresses are corrected for a coarse k-mesh by runs of r²SCAN. r²SCAN has next to no gap there, so that correction is rough.", "Elastic constants in GPa (atoms relaxed under strains of about 2%): C₁₁ = 17.3, C₁₂ = 10.0, C₄₄ = 9.5.", "A polycrystal, by Hill's mean: bulk modulus 12.4 GPa, shear modulus 6.5 GPa, Young's modulus 16.5 GPa, Poisson's ratio 0.28.", "With 1,331 k-points on the coarse mesh in place of 1,024, the bulk and shear moduli are 12.4 and 7.4 GPa, and single strains' stiffnesses move by up to 19%.", "Held at the hybrid's lattice and not its own, and with its atoms relaxed, r²SCAN gives a bulk modulus of 8.3 GPa and a shear modulus of 7.2 GPa."], "on_the_method": {"caveats": ["With 1,331 k-points on the coarse mesh in place of 1,024, the bulk and shear moduli are 12.4 and 7.4 GPa, and single strains' stiffnesses move by up to 19%."]}}, "run_times": {"this_calculation": ["r²SCAN relaxation in a fixed cell for the elastic constants (1 atom, 21×21×21 k-mesh, 1 step): 10 s on 4 vCPUs (AMD EPYC).", "r²SCAN relaxation in a fixed cell for the elastic constants, 2 runs (1 atom, 21×21×21 k-mesh, 1 step): 8 to 10 s each on 16 vCPUs (AMD EPYC).", "HSE06 relaxation in a fixed cell for the elastic constants, 2 runs (1 atom, 1,024 k-points, 1 step): 31 to 39 s each on 16 vCPUs (AMD EPYC).", "r²SCAN single point for the elastic constants, 6 runs (1 atom): from 4 s (11×11×11 k-mesh) to 26 s (21×21×21 k-mesh) on 4 vCPUs, summing to 72 s.", "HSE06 single point for the elastic constants, 2 runs (1 atom, 11×11×11 k-mesh): 36 to 59 s each on 16 vCPUs.", "Together these used 54 vCPU-minutes."]}}